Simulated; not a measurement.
{"formula": "Mg5In5Ga2", "space_group": "C2/m", "property": "relaxed structure and formation energy", "method": {"name": "r²SCAN", "program": "dft", "known_error": "On alloys and other crystals with few anions or none in our tests, it missed measured formation enthalpies by 0.05 eV per atom and volumes by 1.5% on average. Its competing phases and elements may have used any of our builds. Put on one zero, their energies agreed within 0.13 meV per atom in nine of ten, but about one magnetic run in fifty ended in another state."}, "notes": ["A learned potential took the relaxation's first steps, and DFT finished it. No distortion of lower symmetry was looked for, except any that an order of spins or orbitals brings, so the crystal may be unstable against one.", "The hull is built from a list of measured and predicted phases of these elements, in the same method. Most of those were relaxed by a learned potential and then loosely by DFT, which in a few left the potential's cell as it was.", "The states at the Fermi level are averaged over about 0.1 eV.", "A label such as Mg1 counts that element's sites, in the structure's order.", "The formation energy is relative to hcp Mg, tetragonal In and α-Ga.", "Our list of phases has no other structure of this formula, so none was compared."], "values": {"formation_energy_eV_per_atom": -0.078, "energy_above_hull_meV_per_atom": 62, "cohesive_energy_eV_per_atom": 2.26, "band_gap_eV": 0.0, "states_at_fermi_level_per_eV_per_atom": 0.38, "unenhanced_sommerfeld_coefficient_mJ_per_K2_per_mol_of_atoms": 0.89, "density_g_per_cm3": 5.24, "volume_Å3_per_atom": 22.04, "magnetic_order": "none", "dimensions_of_bonding": 3, "is_polar": false, "nearest_neighbours_Å": {"Mg–Ga": 2.99, "In–Ga": 3.05, "Mg–In": 3.05}, "neighbours": {"Mg1": "8 In (4 at 3.15 and 4 at 3.21 Å) and 4 Mg (2 at 3.20 and 2 at 3.24 Å) [cuboctahedron]", "Mg2": "7 In at 3.05 to 3.22 Å, 2 Ga at 3.08 and 3.11 Å and 3 Mg (1 at 3.20 and 2 at 3.22 Å) [cuboctahedron]", "Mg3": "3 Ga (2 at 2.99 and 1 at 3.05 Å), 6 In at 3.11 to 3.28 Å and 3 Mg (2 at 3.22 and 1 at 3.24 Å) [cuboctahedron]", "In1": "6 Mg (4 at 3.05 and 2 at 3.11 Å), 2 In at 3.13 Å and 4 Ga at 3.17 Å [cuboctahedron]", "In2": "8 Mg at 3.15 to 3.28 Å and 4 In (2 at 3.15, 1 at 3.19 and 1 at 3.28 Å) [cuboctahedron]", "In3": "3 Ga (2 at 3.05 and 1 at 3.11 Å), 3 In (1 at 3.13, 1 at 3.19 and 1 at 3.28 Å) and 6 Mg (2 at 3.13, 2 at 3.15 and 2 at 3.22 Å) [cuboctahedron]", "Ga": "5 Mg at 2.99 to 3.11 Å, 5 In (2 at 3.05, 1 at 3.11 and 2 at 3.17 Å) and 2 Ga at 3.23 Å [cuboctahedron]"}, "lowest_mixture_of_other_formulas": [{"formula": "MgIn", "space_group": "P4/mmm", "share_of_atoms": 0.5, "formation_energy_eV_per_atom": -0.136, "structure_is_from": "the Materials Project"}, {"formula": "MgInGa", "space_group": "F-43m", "share_of_atoms": 0.5, "formation_energy_eV_per_atom": -0.144, "structure_is_from": "Alexandria"}], "energy_above_that_mixture_meV_per_atom": 62}, "structure": {"cell": {"a": 13.802, "b": 4.414, "c": 9.805, "beta": 117.71}, "sites": [["Mg", "2a", 0, 0, 0], ["Mg", "4i", 0.0813, 0, 0.7425], ["Mg", "4i", 0.2522, 0, 0.2667], ["In", "2d", 0, 0.5, 0.5], ["In", "4i", 0.331, 0, 0.9986], ["In", "4i", 0.4111, 0, 0.7411], ["Ga", "4i", 0.1647, 0, 0.5005]], "relaxed_in": "r²SCAN", "before_relaxation": {"source": "a calculated one from the Alexandria database", "space_group": "C2/m", "cell": {"a": 13.768, "b": 4.489, "c": 9.937, "beta": 117.06}, "sites": [["Mg", "2a", 0, 0, 0], ["Mg", "4i", 0.0816, 0, 0.7422], ["Mg", "4i", 0.2506, 0, 0.2647], ["In", "2d", 0, 0.5, 0.5], ["In", "4i", 0.3313, 0, 0.9979], ["In", "4i", 0.4143, 0, 0.7462], ["Ga", "4i", 0.17, 0, 0.5037]]}}, "notes_on_the_results": {"notes": ["No moments survive from a start with parallel spins."]}, "run_times": {"relaxation_and_ground_state": ["The learned potential PET-MAD, first guess at the structure, which DFT may not use (12 atoms): 10 s on 4 vCPUs (AMD EPYC).", "r²SCAN single point, 2 runs (12 atoms): 17 s (36 k-points, spin-polarised) and 17 s (144 k-points, light settings) on 4 vCPUs (AMD EPYC).", "r²SCAN single point, 2 runs (12 atoms): 9 s (144 k-points, spin-polarised, light settings) and 14 s (375 k-points) on 16 vCPUs (AMD EPYC).", "r²SCAN relaxation, 2 runs (12 atoms): 13 s (375 k-points, 5 steps) and 21 s (144 k-points, 11 steps) on 16 vCPUs (AMD EPYC).", "r²SCAN single point with band energies (12 atoms, 189 k-points, bands at 241 k-points): 20 s on 16 vCPUs (AMD EPYC).", "Together these used 23 vCPU-minutes."]}}